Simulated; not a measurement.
{"series": "The resistance of the Σ89 (13 3 0)[001] symmetric tilt boundary in cubic conductors", "what_changes": "the conductor, and with it any crystal structure and the boundary's lowest form, such as which element lies on its plane", "about": "These values are gathered from the members' own records, and the series may have further members that aren't given here. A pair of members is compared in the methods that have both. The methods disagree on it if two put it in opposite orders, each by more than any stated margin, and it's otherwise too close to tell if one is within that margin. Signs are counted likewise. A percentage is null where the mean size is within the margin. Agreement between methods doesn't show that they're right.", "quantities": [{"quantity": "the specific resistance at 300 K, in fΩ m²", "methods_and_checks": [{"for": ["Mo (bcc)"], "about": "Landauer transmission from plane-wave DFT, in r²SCAN, PBEsol and LAK (the meta-GGA of Lebeda, Aschebrock and Kümmel), across one flat, ordered boundary that r²SCAN relaxed from potentials' proposals. The resistance leaves out the perfect crystals' ballistic one. This method missed its lab check. As a share of what measured polycrystals show for each boundary crossed, which is itself uncertain by up to twofold, the median resistance of clean coincidence boundaries was about 90% in Al, 20% in Cu and 20% in Ni. Against less certain measurements it was about 50% in Au and 80% in Mo. Aluminium's coherent twin resisted 9 times as much as in its one measurement, in each of two programs. Earlier studies by this method missed too, as real boundaries in bulk metals resisted more than the calculated ones."}, {"for": ["W (bcc)"], "about": "Landauer transmission from plane-wave DFT, in r²SCAN, PBEsol, LAK (the meta-GGA of Lebeda, Aschebrock and Kümmel) and PBEsol+SOC (with spin–orbit coupling), across one flat, ordered boundary that r²SCAN relaxed from potentials' proposals. The resistance leaves out the perfect crystals' ballistic one. This method missed its lab check. As a share of what measured polycrystals show for each boundary crossed, which is itself uncertain by up to twofold, the median resistance of clean coincidence boundaries was about 90% in Al, 20% in Cu and 20% in Ni. Against less certain measurements it was about 50% in Au and 80% in Mo. Aluminium's coherent twin resisted 9 times as much as in its one measurement, in each of two programs. Earlier studies by this method missed too, as real boundaries in bulk metals resisted more than the calculated ones."}], "members": [{"member": "Mo (bcc)", "r²SCAN": 0.739, "PBEsol": 0.706, "LAK": 0.78}, {"member": "W (bcc)", "r²SCAN": 1.02, "PBEsol": 0.955, "LAK": 1.12, "PBEsol+SOC": 1.16}], "agreement": {"margin": 0.02, "all methods": {"on_each_member's_sign": {"agree": 2, "disagree": 0}, "on_each_pair's_order": {"agree": 1, "disagree": 0}}, "PBEsol against r²SCAN": {"on_each_member's_sign": {"agree": 2, "disagree": 0}, "on_each_pair's_order": {"agree": 1, "disagree": 0}, "mean_difference": -0.049, "mean_absolute_difference_as_percent_of_the_mean_size": 5.6, "mean_absolute_difference_in_changes_between_members_as_percent_of_their_mean_size": 11.4}, "LAK against r²SCAN": {"on_each_member's_sign": {"agree": 2, "disagree": 0}, "on_each_pair's_order": {"agree": 1, "disagree": 0}, "mean_difference": 0.0705, "mean_absolute_difference_as_percent_of_the_mean_size": 8.0, "mean_absolute_difference_in_changes_between_members_as_percent_of_their_mean_size": 21.0}}}]}